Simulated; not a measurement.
{"formula": "Nb3InB2", "space_group": "P6_3/mmc", "property": "orbital make-up of the electronic states", "method": {"name": "r²SCAN, with Löwdin's projections of the states", "program": "our DFT code", "known_error": "In our tests on 61 crystals, our DFT code and VASP agreed within 0.05 eV on a centre and 1 point on a share nine times in ten, but another choice of orbitals often changes a share by 10 to 60% of itself, and typically moves a centre by 0.1 eV, or by 0.3 for an early metal's d and 0.7 for a metal's p."}, "notes": ["Our DFT code projects the states on free atoms' orbitals, made orthogonal by Löwdin's method, and our own script averages over energy, so counts and shares are approximate.", "A shell's centre is the mean energy of the middle 80% of its filled states, over all its element's atoms, and its marks are the means around their 10% and 90% points. Its count includes its share of the bonds, so a formally empty shell has one too.", "Energies are from the Fermi level, and states are counted down to −17 eV. A shell may have gaps between its marks, so its centre is a mean and needn't be a level. Weight in a distant band can pull a mark far out, and the centre too.", "Densities of states are of both spins, and are converged to about 5%, except beside narrow peaks and in dips. Those at the Fermi level are averaged over about 0.1 eV, so beside a steep edge they take in its tail.", "The rest of the states lies in shells that aren't named, such as most elements' outer s, or in no orbital, as between the atoms. Most metals' empty p shells aren't projected on, so their neighbours' counts and shares take in part of that weight.", "These states are calculated without spin–orbit coupling, which would split In 5p."], "structure": {"cell": {"a": 3.287, "c": 19.519}, "sites": [["Nb", "2a", 0, 0, 0], ["Nb", "4f", "1/3", "2/3", 0.128], ["In", "2b", 0, 0, 0.25], ["B", "4f", "1/3", "2/3", 0.5693]], "relaxed_in": "r²SCAN", "starting_structure": "a calculated one from the Open Quantum Materials Database"}, "values": {"filled_shells": {"Nb 4d": {"electrons_per_atom": 4.1, "centre_eV": -2.61, "lower_mark_eV": -6.2, "upper_mark_eV": -0.7}, "In 5s": {"electrons_per_atom": 1.1, "centre_eV": -5.38, "lower_mark_eV": -8.0, "upper_mark_eV": -2.3}, "In 5p": {"electrons_per_atom": 2.1, "centre_eV": -2.62, "lower_mark_eV": -6.7, "upper_mark_eV": -0.9}, "B 2p": {"electrons_per_atom": 2.4, "centre_eV": -2.78, "lower_mark_eV": -4.6, "upper_mark_eV": -1.4}}, "states_at_the_fermi_level_per_eV_per_atom": 0.37, "mean_states_per_eV_per_atom_in_ranges_from_the_fermi_level": {"−1.5 to 0 eV": 0.52, "−0.3 to 0 eV": 0.31, "0 to 0.3 eV": 0.33, "0 to 1.5 eV": 0.39}, "shares_at_the_fermi_level_percent": {"Nb 4d": 90, "B 2p": 4, "In 5p": 4, "In 5s": 1, "the rest": 2}, "states_at_the_fermi_level_per_eV_per_atom_of_its_element": {"Nb 4d": 0.67, "In 5s": 0.011, "In 5p": 0.08, "B 2p": 0.043}}, "ground_state": {"method": "r²SCAN", "program": "our DFT code", "energy_above_hull_meV_per_atom": 77, "magnetic_order": "none"}, "notes_on_the_results": {"notes": ["Within 1.5 eV of the Fermi level the density of states, per eV and atom and averaged over about 0.1 eV, is highest (1.08) at −1.40 eV. It stays above half of that from −1.78 to −1.07 eV, which reaches beyond those 1.5 eV. Within 1.5 eV of the Fermi level it is lowest (0.27) at +0.55 eV."]}, "run_times": {"this_property": ["Our DFT code, r²SCAN single point with density of states (12 atoms, 432 k-points, 2,116-point k-mesh for the density of states): 15 s on 16 vCPUs (AMD EPYC)."]}}